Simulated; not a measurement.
{"formula": "SrCuIn6", "space_group": "P4/mmm", "property": "plasma frequency and Fermi velocity", "method": {"name": "r²SCAN", "program": "The DFT code and BoltzTraP2 26.3.1", "known_error": "In our tests on 28 metals, its plasma frequencies missed the measured ones by 13% in the median and were mostly too high, most of all in the magnets Fe and FeSn, at 1.7 and 2.6 times the measured."}, "notes": ["BoltzTraP2 interpolated the bands from 1575 irreducible k-points. The sums over the Fermi surface are at 300 K, without spin–orbit coupling. The plasma frequency is Drude's, unscreened. All electrons are taken to have one mean free path λ, which isn't calculated. Correlations that make electrons heavier are left out."], "structure": {"cell": {"a": 4.788, "c": 8.993}, "sites": [["Sr", "1a", 0, 0, 0], ["Cu", "1b", 0, 0, 0.5], ["In", "2h", 0.5, 0.5, 0.1528], ["In", "4i", 0, 0.5, 0.3374]], "relaxed_in": "r²SCAN", "starting_structure": "a calculated one from the Open Quantum Materials Database"}, "values": {"plasma_frequency_eV": 4.77, "rms_fermi_velocity_1e5_m_per_s": 9.44, "resistivity_times_mean_free_path_1e-16_ohm_m2": 21.6, "lowest_plasma_frequency_eV": 3.92, "highest_plasma_frequency_eV": 5.15, "resistivity_times_mean_free_path_along_best_axis_1e-16_ohm_m2": 19.0, "resistivity_times_mean_free_path_along_worst_axis_1e-16_ohm_m2": 29.6}, "ground_state": {"method": "r²SCAN", "program": "dft", "energy_above_hull_meV_per_atom": 21, "magnetic_order": "none"}, "notes_on_the_results": {"notes": ["The plasma frequency is 5.15 eV in the ab plane and 3.92 along c, with a root mean square of 4.77. On their own k-mesh, these sums have 0.25 states per eV and atom at the Fermi level.", "The resistivity times λ is 19.0 × 10⁻¹⁶ Ω m² in the ab plane and 29.6 along c, with a harmonic mean of 21.6."]}, "run_times": {"this_property": ["r²SCAN single point with band energies, 2 runs (8 atoms, 192 k-points): 17 s (bands at 50 k-points) and 25 s (bands at 108 k-points) on 4 vCPUs (AMD EPYC).", "r²SCAN single point with band energies, 7 runs (8 atoms, 192 k-points): from 10 s (bands at 256 k-points) to 23 s (bands at 1,575 k-points) on 16 vCPUs (AMD EPYC), summing to 1.8 min.", "BoltzTraP2, band interpolation and Boltzmann transport, 5 runs (8 atoms, 4 bands): from 6 s (50 irreducible k-points) to 18 s (1,575 irreducible k-points) on 4 vCPUs (Intel Xeon), summing to 55 s.", "Together these used 35 vCPU-minutes."]}}